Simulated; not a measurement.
{"formula": "RbPbInCl6", "space_group": "P-31c", "property": "electric field gradients and quadrupole couplings", "method": {"name": "r²SCAN+rVV10", "program": "dft", "known_error": "In our tests on 74 crystals, 83 quadrupole couplings of various elements lay typically 10% from the measured ones, and within 25% four times in five, though small ones can be far off."}, "notes": ["The gradients are for atoms at rest. Vzz is the tensor's principal value of largest size. A coupling is the size of eQVzz/h, for the isotope's tabulated quadrupole moment Q (Stone, IAEA, INDC(NDS)-0833, 2021).", "Spin–orbit coupling is left out, which can move the gradients at and beside Pb and In. In our tests it moved some heavy elements' by next to nothing, and Bi's in Bi₂Se₃ by over half.", "We haven't compared a gradient at Pb with measurement, so the known error doesn't cover it.", "The remaining notes are on the crystal's structure and ground state.", "Without spin–orbit coupling, the gap in r²SCAN+rVV10 of a halide of Tl or Pb is typically about 10% too narrow."], "structure": {"cell": {"a": 7.176, "c": 13.138}, "sites": [["Rb", "2b", 0, 0, 0], ["Pb", "2c", "1/3", "2/3", 0.25], ["In", "2d", "2/3", "1/3", 0.25], ["Cl", "12i", 0.0377, 0.3907, 0.6372]], "relaxed_in": "r²SCAN+rVV10", "starting_structure": "a calculated one from the Alexandria database"}, "values": {"sites": {"Rb": {"Vzz_1e21_V_per_m2": -0.026, "asymmetry": 0.0, "isotope": "87Rb", "quadrupole_coupling_size_MHz": 0.085, "highest_NQR_line_MHz": 0.043}, "Pb": {"Vzz_1e21_V_per_m2": 7.45, "asymmetry": 0.0}, "In": {"Vzz_1e21_V_per_m2": -0.13, "asymmetry": 0.0, "isotope": "115In", "quadrupole_coupling_size_MHz": 2.43, "highest_NQR_line_MHz": 0.405}, "Cl": {"Vzz_1e21_V_per_m2": 9.86, "asymmetry": 0.71, "Vzz_axis": "towards a neighbouring In", "isotope": "35Cl", "quadrupole_coupling_size_MHz": 19.5, "highest_NQR_line_MHz": 10.5}}}, "ground_state": {"method": "r²SCAN+rVV10", "program": "dft", "energy_above_hull_meV_per_atom": 47, "magnetic_order": "none"}, "notes_on_the_results": {"notes": ["By Löwdin's projections, Cl's p orbital along the axis of Vzz holds 1.72 electrons, and the two across it 1.89 each on average. These counts move charge from anions to cations, so they compare only between sites with like neighbours, and to about 0.03 electron. In our tests an imbalance of under 0.2 electron followed the gradient poorly."]}, "run_times": {"this_property": ["r²SCAN+rVV10 single point with electric field gradients (18 atoms, 75 k-points): 7 s on 16 vCPUs (AMD EPYC).", "r²SCAN+rVV10 single point (18 atoms, 75 k-points): 11 s on 16 vCPUs (Intel Xeon).", "Together these used 4.8 vCPU-minutes."]}}